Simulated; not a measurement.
{"formula": "MgSc2S4", "space_group": "Fd-3m", "property": "point defect", "of": {"defect": "interstitial Mg"}, "method": {"name": "r²SCAN supercell at one k-point, searched from several starting structures in PBEsol, corrected for its size, and set against HSE06's band edges", "program": "VASP 6.6.1, with our DFT code for the band edges and the permittivity, and pydefect 0.10.1 for the correction", "known_error": "This sort of defect wasn't checked systematically, but donors' levels deeper than 0.1 eV were 0.4 eV from measured ones on average, and anion vacancies' 0.6 eV; formation energies were 0.5 eV off for Schottky and Frenkel pairs, nearly all in halides, and a like calculation of neutral oxygen vacancies was 0.8 eV off."}, "notes": ["Charges from +2 to 0 were calculated, in a supercell of 56 atoms whose images lie 10.7 Å apart. There, at one mean-value k-point, away from Γ, VASP relaxed nine defect structures with PBEsol, and then, with r²SCAN, the best at each charge that the defect held. A relaxation stops, often at its first step in the second functional, once it is predicted to gain under 4 meV more in the first or 8 meV in the second, and that gain is counted. One that runs out of steps may have up to 50 meV left. The size correction (after Kumagai and Oba) uses a static permittivity of 13.9.", "Only its likeliest places were calculated, so a lower one may have been missed. Only the nearest neighbours are listed, so longer bonds may be left out. HSE06 often makes so wide a gap too narrow, by a few tenths of an eV or, in the widest, by over 2 eV, so levels may lie further from one edge or both than is given, and one just inside the true gap may be missed. The edges' error also passes into the formation energies of charged states, and of those with a shallow or localised carrier.", "The remaining notes are on the crystal's structure and ground state.", "The gap in r²SCAN is typically 20 to 30% too narrow, by our tests."], "caution": "Some of these results are doubtful; see the notes after them.", "structure": {"origin_choice": 2, "cell": {"a": 10.663}, "sites": [["Mg", "8a", 0.125, 0.125, 0.125], ["Sc", "16d", 0.5, 0.5, 0.5], ["S", "32e", 0.2577, 0.2577, 0.2577]], "relaxed_in": "r²SCAN", "starting_structure": "a measured one from the Crystallography Open Database"}, "values": {"host_band_gap_eV": 2.63, "stable_charges": [2, 1, 0], "further_charges_may_be_stable": true, "transition_levels": [{"charges": "+2/+1", "above_valence_band_eV": 2.53, "below_conduction_band_eV": 0.1}, {"charges": "+1/0", "above_valence_band_eV": null, "below_conduction_band_eV": null}], "formation_energy_with_fermi_level_at_valence_band_top_eV": {"+2": -2.82, "+1": -0.28, "0": null}, "formation_energy_with_fermi_level_in_mid_gap_eV": -0.19, "growth_for_these_energies": {"favours_the_defect": "most", "chemical_potentials_from_elements_at_0_K_eV": {"Mg": -1.15}, "in_equilibrium_with": ["solid MgS from the Materials Project", "solid Sc₃S₄ (structure by analogy)"]}, "opposite_growth": {"chemical_potentials_from_elements_at_0_K_eV": {"Mg": -3.45}, "in_equilibrium_with": ["elemental S", "solid Sc₂S₃ from the Materials Project"], "adds_to_formation_energy_eV": 2.3}, "unpaired_electrons": {"+2": 0, "+1": 1}}, "ground_state": {"method": "r²SCAN", "program": "our DFT code", "energy_above_hull_meV_per_atom": 0, "magnetic_order": "none"}, "notes_on_the_results": {"notes": ["Aligned by the mean electrostatic potential, HSE06's valence-band top lies 0.35 eV below r²SCAN's, and its conduction-band bottom 0.27 eV above r²SCAN's, whose gap is 2.01 eV with the supercell's settings. Unless it is said below, a deep level stays put while those edges move, so its depth changes by that edge's shift.", "The level (+1/0) isn't given: a further electron may well be held like the one before it, but this method can't show how deeply. It isn't known whether the defect can turn negative. At a charge of +1 the electron has a wide orbital made of the band's own states, so that electron's energy is counted from the conduction-band bottom, and moves with it from r²SCAN to HSE06.", "At a charge of +2, it has 6 S at 2.46 to 2.93 Å and 1 Mg at 2.99 Å, and one Mg atom has moved 1.9 Å away from it. At a charge of +1, with one unpaired electron and 67% of the atoms' spin on six Sc, it has 6 S at 2.45 to 2.94 Å and 1 Mg at 2.98 Å, and one Mg atom has moved 1.9 Å away from it.", "At a charge of 0 it or the atoms near it can rearrange, but the best such structure that was found misses being stable by 0.46 eV where it comes nearest: it has 6 S at 2.61 to 2.64 Å and 2 Mg at 2.74 Å.", "From its element at 0 K, whatever else that would form, it costs 1.15 eV less.", "These further numbers aren't settled. By r²SCAN's own states, at +2, +1 and 0, (+1/0) lies 0.42 eV inside the conduction band. A carrier in a wide orbital is counted from its band edge there, and moves with it from r²SCAN to HSE06. The energy of so spread an electron depends on the cell. At its one k-point, the perfect crystal's lowest empty level lies 0.31 eV above the conduction-band bottom.", "These numbers aren't settled, and are only for information. With the Fermi level at the valence-band top, the formation energy came out at 2.30 eV or less at a charge of 0. A bound isn't a run's energy, but that of the next charge with a weakly bound carrier added.", "With the Fermi level less than 1.41 eV above the valence-band top its energy is below zero, so it would form until it had pushed the Fermi level back."]}, "run_times": {"this_property": ["Our DFT code, r²SCAN single point (14 atoms, 3×3×3 k-mesh): 5 s on 4 vCPUs (AMD EPYC).", "Our DFT code, HSE06 single point (14 atoms, 3×3×3 k-mesh): 14 s on 16 vCPUs (AMD EPYC).", "Our DFT code, r²SCAN single point with band energies (14 atoms, 4×4×4 k-mesh, bands at 4 k-points): 10 s on 4 vCPUs (AMD EPYC).", "Our DFT code, r²SCAN DFPT Γ-point phonons, permittivity and Born charges with their ground state (14 atoms, 4×4×4 k-mesh, further k-points of its own for the field's response): 40 s on 16 vCPUs (AMD EPYC).", "pydefect, finite-size charge corrections, 9 runs: 2 to 3 s each on 4 vCPUs (AMD EPYC), summing to 22 s.", "Its runs, timed or not, include those on the perfect crystal, and any on an element, but not those behind its hull of competing phases."]}}